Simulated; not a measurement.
{"formula": "KCuFe(PO4)2", "space_group": "P2_1/c", "property": "altermagnetism and spin splitting", "method": {"name": "r²SCAN+U (U = 3 eV on Cu and 2.5 eV on Fe)", "program": "dft", "known_error": "Its classing of a given order agreed with a second analysis for all 137 antiferromagnets in our tests, so it is as sure as the calculated order and structure."}, "notes": ["In the calculated order, spins are opposed in all of the Cu–Cu pairs at 3.04 Å and in all of the Cu–Fe pairs at 3.61 Å. The real crystal's pattern can be another.", "The remaining notes are on the crystal's structure and ground state.", "In our tests on ten oxides and oxychlorides of divalent Cu, the gap in r²SCAN with a U missed measured ones by 0.4 eV on average, and was from 1.0 too narrow to 0.4 too wide.", "r²SCAN+U can choose the wrong magnetic order, or give one to a crystal that really has none.", "Where Cu is beyond divalent, the gap and the moments can be false: r²SCAN with a U gave both to LaCuO₃, whose films are paramagnetic metals (Wang et al., arXiv:2504.07369, 2025)."], "structure": {"cell": {"a": 7.986, "b": 9.949, "c": 9.1, "beta": 116.27}, "sites": [["K", "4e", 0.1567, 0.1364, 0.0744], ["Cu", "4e", 0.4226, 0.1205, 0.5524], ["Fe", "4e", 0.2289, 0.6255, 0.2432], ["P", "4e", 0.1198, 0.5869, 0.8503], ["P", "4e", 0.4864, 0.1589, 0.8578], ["O", "4e", 0.0309, 0.5141, 0.2544], ["O", "4e", 0.0995, 0.7072, 0.7391], ["O", "4e", 0.1017, 0.6304, 0.0034], ["O", "4e", 0.3138, 0.5218, 0.8969], ["O", "4e", 0.3424, 0.235, 0.8932], ["O", "4e", 0.3447, 0.6145, 0.4892], ["O", "4e", 0.3908, 0.0368, 0.742], ["O", "4e", 0.459, 0.7464, 0.7585]], "relaxed_in": "r²SCAN+U (U = 3 eV on Cu and 2.5 eV on Fe)", "starting_structure": "a measured one from the Crystallography Open Database"}, "values": {"is_altermagnet": false, "largest_spin_moment_within_a_sphere_μB": 4.04, "best_other_order_less_best_altermagnet_meV_per_magnetic_atom": -5.1}, "ground_state": {"method": "r²SCAN+U", "program": "dft", "energy_above_hull_meV_per_atom": 0, "magnetic_order": "antiferromagnetic"}, "notes_on_the_results": {"notes": ["It isn't an altermagnet, since a translation takes one spin's atoms to the other's, which makes the two spins' bands the same at every k-point. Of the orders that were searched, the best altermagnet lies 5.1 meV per Cu or Fe atom higher. That compares the best order of each sort on the structure and k-points of the search's rougher runs, and so leaves out what each gains by relaxing."]}}